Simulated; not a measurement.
{"film": "amorphous In–Ga–Zn oxide (In:Ga:Zn = 3:1:1)", "defect": "one added H", "method": "Plane-wave PAW DFT in VASP 6.6.1, with the potentials In_d, Ga_d_GW, Zn, O and H, at 450 eV, in a periodic amorphous cell of about 72 metal atoms, made self-consistent at the one k-point (¼, ¼, ¼). Each run begins with a rough one in PBEsol, which in a charged cell gives a BRMIX warning, as it starts from neutral atoms. Every run is a single point at a structure that r²SCAN relaxed in our DFT code, in a cell that a learned potential had quenched. A defect's structure is a minimum from a search about one site. It needn't be the lowest there, nor its charge the stable one. The cell has one defect for about 100 O, and a uniform background cancels any charge. Its O are matched to the perfect film's by the least movement, which also names any vacant site, and a distance from the defect is from the nearest of that site and its H. r²SCAN and LAK are meta-GGAs, and HSE06 is a screened hybrid. A quadrupole coupling, as NMR sees it, is C_Q = eQV_zz/h, where V_zz is the largest principal value in size of the electric field gradient at the nucleus, with the atoms at rest and no spin. η is that tensor's asymmetry, from 0 to 1, and near 1 the sign of C_Q means little. Q is 2.85783 for ²H, −25.58 for ¹⁷O, 772 for ¹¹⁵In, 107 for ⁷¹Ga and 122 for ⁶⁷Zn, in mb (Pyykkö, Mol. Phys. 116, 1328, 2018), the last good to 8%. The cores are frozen, so their polarisation is left out. The atoms described are any H, any hydroxyl's O, the nearest metal to any H on metal and, where electrons are trapped, the nearby metal or pair of metals whose spheres gain most s electrons in r²SCAN. Beside an H, those must also match the metals that hold the electrons in our DFT code. If that leaves no O or no metal, the most changed one is added, which is that within 4 Å whose 1s level the defect moves most, up or down. In, Ga and Zn count as bonded to O within 2.65, 2.35 and 2.5 Å, and to H within 2.45, 2.2 and 2.25, and H to O within 1.3.", "film's_making": "The film is modelled by 8 cubic, periodic and stoichiometric cells of 168 atoms, with no surface and no hydrogen of their own. A learned potential cooled each from a melt, at 10 K/ps from 1,900 to 700 K, at no pressure. r²SCAN relaxed the cells to zero pressure, though a cube keeps a shear stress of about 1 GPa, and aged them: it put a vacancy (neutral, and +2) or a proton at each O, or a hydride beside each metal atom, relaxed, undid that and relaxed again, and kept any form that was over 0.04 eV lower with no O–O or metal–metal bond. A wider search can still find lower ones. A sputtered or ALD film isn't made so, and its structure may differ.", "known_errors": "Against PySCF's r²SCAN with all electrons in 11 small molecules, the gradients at In, Ga and Zn were on average 10 to 12% too small with the usual potentials, and 2 to 4% with semicore ones, which free the next s and p shells. With either they were about 4% too small at O, and 3% too large at H. In four cells of amorphous InGaZnO₄, semicore potentials raised In's by 10%, Ga's by 9% and Zn's by 4%. No value here is corrected for that. In five defects' cells with the usual potentials, a cutoff of 600 eV or four k-points moved an element's in r²SCAN by under 1% on average. No larger cell was tried, and no second code has repeated a film.", "lab_check": "Against seven measured couplings of Zn, Ga and O in crystalline oxides and hydroxides, r²SCAN's median miss was 20%, which misses our bar of 15%, LAK's 20% and HSE06's 18%. r²SCAN's were 20 to 26% too small at three Ga, 43% at the one Zn, and up to 17% too large at three O. With semicore potentials, which we tried afterwards, its median miss was 18%. We found none at In or H, or in a film.", "series": "Quadrupole couplings: added H atoms in amorphous In–Ga–Zn oxide (In:Ga:Zn = 3:1:1)", "cell": {"name": "cell 6, site 152", "atoms_with_no_defect": "In42 Ga14 Zn14 O98", "side_Å": 13.04, "film's_density_g/cm³": 6.27}, "charge": "−1", "hydrogen_is": "H on metal", "atoms_within_4_Å_of_the_defect_or_described_below,_by_their_numbers_in_this_cell,_xyz_in_Å": "H 168: 0.00 0.00 0.00; Zn 66: 1.58 -0.40 -0.12; In 34: -0.82 1.61 0.49; In 19: -1.04 -1.04 -1.75; O 164: -1.73 0.94 -1.44; O 92: -1.22 0.38 2.21; O 155: 1.21 -1.50 -1.71; O 133: 1.71 -0.71 1.85; O 105: -1.68 -2.19 -0.14; O 117: 2.60 1.21 -0.32; Zn 68: 0.60 0.59 2.90; O 150: 0.29 3.25 -0.35; O 152: 0.54 2.41 2.24; O 131: 0.99 1.38 -2.92; Zn 58: 0.82 -2.29 2.51; In 30: 1.93 2.68 -1.66; O 126: -2.82 2.43 0.67; O 107: -0.57 -0.52 -3.86; In 41: -1.18 1.63 -3.40", "about_this_form": ["This form came from a search for H on metal, which usually isn't the lowest at this charge: in r²SCAN a hydroxyl beside a metal–metal bond is often lower."], "nuclei": [{"nucleus": "²H of atom 168", "is": "an H on metal", "neighbours_(and_how_many_O_each_metal_has)": "Zn at 1.63 Å (3 O), In at 1.87 Å (5 O), In at 2.29 Å (5 O); nearest O at 2.44 and 2.55 Å", "C_Q_MHz": {"r²SCAN": 0.066, "LAK": 0.068, "HSE06": 0.068}, "η": {"r²SCAN": 0.54, "LAK": 0.54, "HSE06": 0.54}}, {"nucleus": "¹⁷O of atom 92", "is": "the most changed O within 4 Å", "neighbours_(and_how_many_O_each_metal_has)": "Zn at 1.85 Å (4 O), Zn at 1.95 Å (4 O), In at 2.15 Å (5 O)", "from_the_defect_Å": 2.55, "in_the_perfect_film": "Zn at 1.88 Å (4 O), Zn at 1.97 Å (4 O), In at 2.09 Å (5 O)", "moved_from_there_Å": 0.23, "in_the_perfect_film_in_r²SCAN": {"C_Q_MHz": 4.58, "η": 0.77}, "C_Q_MHz": {"r²SCAN": 4.68, "LAK": 4.31, "HSE06": 4.97}, "η": {"r²SCAN": 0.34, "LAK": 0.35, "HSE06": 0.34}}, {"nucleus": "⁶⁷Zn of atom 66", "is": "the nearest metal to an H on metal", "neighbours": "O at 1.92, 1.98 and 1.99 Å; H at 1.63 Å; nearest metal In at 3.15 Å", "from_the_defect_Å": 1.63, "in_the_perfect_film": "O at 1.88, 1.91 and 1.93 Å; nearest metal In at 3.02 Å", "moved_from_there_Å": 0.33, "in_the_perfect_film_in_r²SCAN": {"C_Q_MHz": 51.0, "η": 0.32}, "C_Q_MHz": {"r²SCAN": 17.2, "LAK": 17.2, "HSE06": 17.3}, "η": {"r²SCAN": 0.51, "LAK": 0.51, "HSE06": 0.54}}], "other_atoms_within_4_Å": {"columns": "the atom (and its neighbours), its distance from the defect in Å, C_Q in MHz in the perfect film in r²SCAN, the same here in r²SCAN, LAK and HSE06, and η here in r²SCAN", "rows": ["In 34 (5 O and 1 H, was 5 O) 1.87 276 -112 -110 -121 0.83", "In 19 (5 O and 1 H, was 5 O) 2.29 -160 -183 -183 -192 0.49", "O 164 (In3) 2.44 4.19 3.67 3.39 3.89 0.29", "O 155 (In2GaZn) 2.58 2.82 -2.25 -2.04 -2.38 0.61", "O 133 (InZn3) 2.62 -1.52 -0.67 -0.63 0.64 0.53", "O 105 (In3) 2.76 5.43 5.54 5.16 5.84 0.54", "O 117 (In2Zn) 2.88 4.28 4.24 3.79 4.52 0.69", "Zn 68 (4 O) 3.02 -14.6 -13.1 -13.3 -13.5 0.46", "O 150 (In3Zn) 3.28 2.68 2.60 2.41 2.72 0.26", "O 152 (In2Zn2) 3.33 -1.72 1.89 1.69 -2.02 0.96", "O 131 (In3) 3.37 6.24 5.93 5.48 6.20 0.35", "Zn 58 (4 O) 3.49 -14.8 -15.7 -15.9 -16.6 0.73", "In 30 (5 O) 3.70 322 292 287 307 0.66", "O 126 (In3Zn) 3.78 -1.88 -1.63 -1.56 -1.70 0.52", "O 107 (In4) 3.94 -1.25 -1.46 -1.31 -1.57 0.20", "In 41 (6 O) 3.95 -97 -130 -130 -138 0.71"]}, "run_times": ["r²SCAN ground state, with core levels and field gradients, in VASP, 2 runs (168 to 169 atoms): 538 to 889 s each on 16 vCPUs (Intel Xeon).", "LAK ground state, with core levels and field gradients, in VASP (169 atoms): 888 s on 16 vCPUs (AMD EPYC).", "HSE06 ground state, with core levels and field gradients, in VASP (169 atoms): 3,249 s on 16 vCPUs (AMD EPYC)."]}